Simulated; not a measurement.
{"formula": "CoH2Br2", "space_group": "C2/m", "property": "relaxed structure and formation energy", "method": {"name": "r²SCAN+U+rVV10 (U = 2.3 eV on Co)", "program": "dft", "known_error": "On oxides and halides with a U in our tests, it missed measured formation enthalpies by 0.03 eV per atom and volumes by 2% on average. Its competing phases and elements may have used any of our builds. Put on one zero, their energies agreed within 0.13 meV per atom in nine of ten, but about one magnetic run in fifty ended in another state."}, "notes": ["The hull is built from a list of measured and predicted phases of these elements, in the same method. Most of those were relaxed by a learned potential and then loosely by DFT, which in a few left the potential's cell as it was.", "The energies of the metals with a U, and of O₂, F₂ and Cl₂, each have a shift that is fitted to measured formation enthalpies.", "The formation energy leaves out zero-point energy, which matters with so much hydrogen.", "The formation energy is relative to Co's fitted energy, H₂ molecules and solid Br₂.", "Our list of phases has no other structure of this formula, so none was compared.", "In our tests on five chlorides and bromides, the gap in r²SCAN with a U was up to 1.5 eV too narrow.", "r²SCAN+U+rVV10 can choose the wrong magnetic order, or give one to a crystal that really has none."], "caution": "Some of these results are doubtful; see the notes after them.", "values": {"formation_energy_eV_per_atom": -0.397, "energy_above_hull_meV_per_atom": 11, "band_gap_eV": 2.65, "gap_is_direct": false, "least_direct_gap_eV": 3.16, "density_g_per_cm3": 3.56, "volume_Å3_per_atom": 20.57, "magnetic_order": "ferromagnetic", "kind_of_order_is_decided_in_this_method": false, "net_moment_μB_per_formula_unit": 3.0, "dimensions_of_bonding": 2, "is_polar": false, "nearest_neighbours_Å": {"H–H": 0.74, "Co–Br": 2.6}, "neighbours": {"Co": "6 Br at 2.60 Å [CoBr₆ octahedron]", "H": "1 H at 0.74 Å", "Br": "3 Co at 2.60 Å"}, "shortest_distances_of_other_pairs_Å": {"Co–Co": 3.74}, "lowest_mixture_of_other_formulas": [{"formula": "CoBr2", "space_group": "P-3m1", "share_of_atoms": 0.6, "formation_energy_eV_per_atom": -0.679, "structure_is_from": "the Materials Project"}, {"formula": "H2", "share_of_atoms": 0.4}], "energy_above_that_mixture_meV_per_atom": 11}, "structure": {"cell": {"a": 6.474, "b": 3.743, "c": 8.49, "beta": 90.47}, "sites": [["Co", "2a", 0, 0, 0], ["H", "4i", 0.0498, 0, 0.5223], ["Br", "4i", 0.3316, 0, 0.8303]], "relaxed_in": "r²SCAN+U+rVV10 (U = 2.3 eV on Co)", "before_relaxation": {"source": "a calculated one from the Alexandria database", "space_group": "C2/m", "cell": {"a": 6.412, "b": 3.712, "c": 8.893, "beta": 92.73}, "sites": [["Co", "2a", 0, 0, 0], ["H", "4i", 0.0397, 0, 0.5325], ["Br", "4i", 0.323, 0, 0.8382]]}}, "notes_on_the_results": {"notes": ["DFT reaches this structure both by itself and after a learned potential has taken the relaxation's first steps. No distortion of lower symmetry was looked for, except any that an order of spins or orbitals brings, so the crystal may be unstable against one.", "Another state ties with parallel spins, which are shown by convention.", "Through its 6 Br, Co shares edges with 6 Co.", "The strongest bonds, judged by their lengths, form layers and separate H₂ groups, and the shortest contact between those is H–Br at 3.18 Å.", "The magnetic order is undecided, since the lowest states are too close to rank with confidence.", "Occupations of the d shells' natural orbitals, out of 1 for each spin, with U = 2.3 eV on Co: Co, majority 1.00 × 5 and minority 0.99 × 2, 0.15 × 2, 0.03.", "The electrons with a U may settle in several states, and this is the lowest that a search found in this cell.", "The band gap runs from the top of the valence bands at the zone-boundary point k = (0, 0, 0.5) in the majority spin to the bottom of the conduction bands at Γ in the other. The least direct gap within one spin lies at Γ. Here k is in the reciprocal axes of the conventional cell."]}, "run_times": {"relaxation_and_ground_state": ["The learned potential PET-OMat, first guess at the structure, which DFT may not use (5 atoms): 10 s on 4 vCPUs (AMD EPYC).", "r²SCAN+U+rVV10 single point, 16 runs: from 6 s (5 atoms, 72 k-points, spin-polarised) to 16 s (5 atoms, 108 k-points, spin-polarised, light settings) on 4 vCPUs (Intel Xeon), summing to 2.5 min.", "r²SCAN+U+rVV10 single point, 6 runs (spin-polarised, light settings): from 7 s (10 atoms, 54 k-points) to 11 s (20 atoms, 24 k-points) on 16 vCPUs (Intel Xeon), summing to 49 s.", "r²SCAN+U+rVV10 search for the lowest filling of the orbitals, 4 runs (5 atoms, 30 k-points, spin-polarised, light settings): 17 s to 2.6 min each on 4 vCPUs (Intel Xeon), summing to 4.2 min.", "r²SCAN+U+rVV10 relaxation, 2 runs (5 atoms, spin-polarised): 13 s (54 k-points, 7 steps) and 24 s (72 k-points, 11 steps) on 4 vCPUs (Intel Xeon).", "r²SCAN+U+rVV10 relaxation, 4 runs (spin-polarised): from 7 s (5 atoms, 108 k-points, 2 steps) to 25 s (20 atoms, 96 k-points, 3 steps) on 16 vCPUs, summing to 63 s.", "r²SCAN+U+rVV10 single point with band energies, 2 runs (5 atoms, 384 k-points, spin-polarised): 8 s (bands at 20 k-points) and 19 s (bands at 166 k-points) on 16 vCPUs (Intel Xeon).", "Together these used 67 vCPU-minutes."]}}